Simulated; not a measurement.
{"formula": "ThGeSe", "space_group": "I4/mmm", "property": "electric field gradients and quadrupole couplings", "method": {"name": "r²SCAN", "program": "dft", "known_error": "In our tests on 74 crystals, 83 quadrupole couplings of various elements lay typically 10% from the measured ones, and within 25% four times in five, though small ones can be far off."}, "notes": ["The gradients are for atoms at rest. Vzz is the tensor's principal value of largest size. A coupling is the size of eQVzz/h, for the isotope's tabulated quadrupole moment Q (Stone, IAEA, INDC(NDS)-0833, 2021).", "Spin–orbit coupling is left out, which can move the gradients at and beside Th. In our tests it moved some heavy elements' by next to nothing, and Bi's in Bi₂Se₃ by over half.", "We haven't compared a gradient at Th with measurement, so the known error doesn't cover it."], "caution": "Some of these results are doubtful; see the notes after them.", "structure": {"cell": {"a": 4.064, "c": 17.623}, "sites": [["Th", "4e", 0, 0, 0.1323], ["Ge", "4c", 0, 0.5, 0], ["Se", "4e", 0, 0, 0.3117]], "relaxed_in": "r²SCAN", "starting_structure": "a calculated one from the Materials Project"}, "values": {"sites": {"Th": {"Vzz_1e21_V_per_m2": 3.54, "asymmetry": 0.0, "isotope": "229Th", "quadrupole_coupling_size_MHz": 266, "highest_NQR_line_MHz": 79.8}, "Ge": {"Vzz_1e21_V_per_m2": -20.9, "asymmetry": 0.6, "Vzz_axis": "along c", "isotope": "73Ge", "quadrupole_coupling_size_MHz": 98.9, "highest_NQR_line_MHz": 16.0}, "Se": {"Vzz_1e21_V_per_m2": -4.15, "asymmetry": 0.0}}}, "ground_state": {"method": "r²SCAN", "program": "dft", "energy_above_hull_meV_per_atom": 0, "magnetic_order": "none"}, "notes_on_the_results": {"notes": ["By Löwdin's projections, Ge's p orbital along the axis of Vzz holds 1.15 electrons, and the two across it 0.80 each on average. These counts move charge from anions to cations, so they compare only between sites with like neighbours, and to about 0.03 electron. In our tests such counts followed large changes of a gradient, but not always those of about 10%.", "At Th and Se, a coarser mesh of k-points may change the gradient by up to a quarter, or by 0.04 × 10²¹ V/m² where it is small."]}, "run_times": {"this_property": ["r²SCAN single point with electric field gradients (6 atoms, 2,700 k-points): 11 s on 16 vCPUs (AMD EPYC).", "r²SCAN single point with electric field gradients (6 atoms, 1,600 k-points): 21 s on 4 vCPUs (AMD EPYC).", "r²SCAN single point (6 atoms, 576 k-points): 13 s on 4 vCPUs (AMD EPYC).", "Together these used 5.2 vCPU-minutes."]}}